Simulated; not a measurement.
{"material": "amorphous SiO₂/largely crystalline HfO₂ with an oxide layer of 75% Sn and 25% Li", "family": "dipole layers between amorphous silica and largely crystalline hafnia", "design": {"dopant": "Sn", "codopant": "Li", "share": 25}, "added_cations_1e14_per_cm2": {"Li": 1.81, "Sn": 5.44}, "method": "Learned potentials made this structure. NEP89 quenched the two films, and PET-MAD relaxed them, and then, with every mass set to 25 u, melted the middle of the stack at 5000 K, held it at 3200 K for 4.5 ps, cooled it to 1400 K in 9 ps and then to 100 K, and relaxed it. r²SCAN at 500 eV (PAW, Γ point, dipole correction) then relaxed it for up to 12 steps, towards 0.12 eV/Å. Atoms tagged 0 stayed where the potentials put them, and those tagged 2 moved as one body. The undoped stacks' and crystalline oxides' values were calculated beforehand in the DFT code, with the same PAW files. A threshold shift is the vacuum step of a blank, which is the same stack with a layer of HfO₂, less this stack's.", "check_against_measurements": "This method missed its check: for six elements, differences between mean shifts were 0.32 V off, where 0.25 was allowed and predicting no change gives 0.44. That supports a large change's direction, and not its size. The other quantities are unchecked. No measured shift was compared for Li. No measured shift was compared for Sn.", "limits": "There is no silicon channel, gate metal or fixed charge, and the layer was put at the interface by hand. The potentials have no explicit long-range electrostatics. PET-MAD's energies favour large dipoles more than r²SCAN's do, so it probably exaggerates differences between layers. The slab's free faces can set its gap. The melt's height is fixed by an assumed volume for each oxide, which the added thickness mostly repeats.", "note": "This is one small glass. Its step scatters from glass to glass by 0.6 to 1.2 V, depending on the layer, so only the mean of many is a prediction. A state's shares are as the DFT code divides it among the atoms, and another division would give other shares.", "zero_of_the_shifts": "The blank only adds HfO₂ to HfO₂, which should shift nothing, yet its vacuum step lies 0.26 ± 0.05 V from that of the stack with no layer, for an unknown cause. So the zero of these shifts is unsure by about that much, and those from the blank were mostly more negative than the measured ones.", "threshold_shift_of_all_cells_V": {"mean": -0.307, "standard_error": 0.076, "cells": 122, "mean_from_the_stack_with_no_layer": -0.059}, "r2SCAN": {"vacuum_step_hafnia_less_silica_eV": -1.633, "slab_gap_eV": 2.888, "highest_filled_state_shares": {"O": 0.96, "Si": 0.0, "Hf": 0.03, "Sn": 0.01, "Li": 0.0}, "lowest_empty_state_shares": {"O": 0.58, "Si": 0.01, "Hf": 0.06, "Sn": 0.34, "Li": 0.0}, "threshold_shift_V": 0.04, "largest_force_left_eV_per_angstrom": 0.093, "dopants": {"Li": {"effective_coordination_number": 3.45, "oxygen_bond_angstrom": 1.932, "share_of_its_oxygens_on_Si": 0.25, "share_of_its_oxygens_on_Hf": 0.75}, "Sn": {"effective_coordination_number": 4.97, "oxygen_bond_angstrom": 2.035, "share_of_its_oxygens_on_Si": 0.17, "share_of_its_oxygens_on_Hf": 0.71}}, "Si_O_Si_bridges": 44, "oxygens_on_one_Si": 8, "O_O_bonds": 0}, "structure_from_the_learned_potentials": {"cell_angstrom": [10.5, 10.5, 29.0], "elements": "O O O Si O O Si O O Si Si Si O O Si Si O Si O Si O Si Si Si O O Si O Si O O O Si Si O O Si O O Si O O Si O O O O O O O O O O Si O Si Si O O Si O O O O O O O O Si O O O O O O O Hf Hf Hf Hf Hf Hf O Hf O Hf O O O O Hf O Hf O O O Hf O O Hf O O O O O O Hf Hf O O O O Hf Hf O O O O O O O O O O Hf O O O O O Hf Hf Hf Hf O Hf O Hf O O O O O Hf Sn O O O O O O Li Sn O O Sn O O O Sn O Li Sn Sn O", "tags": "100100001000001110111101111100100010100001000010111100110001100001110101211222212111111212221122221122111111212121212111212221212211222212121221111111111111111111111", "positions_angstrom": [[1.731, 1.746, 11.682], [1.394, 6.51, 7.55], [8.62, 4.161, 5.293], [1.566, 5.472, 12.148], [8.257, 10.079, 8.832], [5.277, 7.773, 5.764], [3.845, 8.242, 6.332], [9.301, 0.424, 6.731], [5.261, 8.377, 10.229], [4.896, 7.31, 9.043], [1.675, 0.043, 8.918], [8.517, 4.153, 8.42], [9.757, 8.275, 7.464], [2.667, 0.768, 7.881], [8.776, 10.105, 10.4], [8.299, 1.669, 12.418], [7.889, 3.156, 11.937], [6.628, 7.547, 6.618], [4.319, 5.978, 9.758], [3.168, 1.105, 11.146], [4.012, 2.011, 10.072], [8.345, 7.528, 12.227], [4.367, 3.67, 6.335], [5.593, 7.99, 11.784], [10.341, 10.403, 10.819], [0.665, 4.89, 10.906], [9.879, 5.748, 10.446], [1.638, 7.125, 12.051], [2.022, 5.938, 6.167], [6.277, 7.185, 8.185], [8.538, 8.71, 11.159], [3.202, 4.806, 6.201], [3.911, 0.792, 6.87], [8.727, 9.536, 7.382], [6.389, 2.788, 9.792], [3.847, 7.892, 7.936], [0.576, 0.669, 12.074], [3.892, 2.138, 5.912], [4.679, 3.568, 7.925], [0.535, 7.675, 8.27], [0.061, 2.708, 6.461], [9.877, 1.499, 12.823], [7.195, 4.681, 5.963], [7.486, 8.92, 6.55], [1.434, 8.998, 8.514], [0.747, 5.16, 5.45], [1.045, 10.041, 13.153], [3.81, 9.864, 6.09], [10.378, 7.013, 9.585], [7.924, 0.754, 11.116], [6.867, 7.003, 11.932], [3.822, 0.404, 12.437], [7.202, 4.192, 7.501], [10.064, 4.243, 6.112], [9.336, 6.288, 11.874], [4.349, 5.555, 11.349], [5.148, 2.332, 8.853], [7.341, 6.294, 5.902], [0.371, 0.977, 8.717], [6.343, 3.192, 11.402], [2.511, 10.381, 10.28], [2.702, 7.331, 5.578], [9.688, 4.899, 7.564], [8.979, 2.593, 8.537], [5.714, 4.137, 5.485], [3.023, 4.815, 11.881], [5.631, 4.622, 11.547], [8.612, 4.948, 9.813], [9.943, 1.676, 7.586], [4.408, 6.953, 12.195], [5.21, 1.019, 7.866], [5.929, 9.255, 12.688], [9.85, 1.024, 23.707], [4.296, 1.98, 17.802], [9.248, 8.179, 17.563], [1.1, 3.418, 21.692], [2.853, 4.835, 22.173], [1.1, 2.172, 23.279], [8.106, 7.417, 23.282], [6.139, 1.174, 17.33], [6.352, 4.836, 22.172], [8.168, 3.421, 19.475], [6.549, 7.484, 19.19], [8.192, 9.029, 19.296], [8.597, 4.473, 14.256], [2.814, 5.997, 18.48], [4.479, 4.802, 18.124], [8.112, 8.666, 21.7], [1.223, 2.038, 17.856], [1.102, 5.945, 21.892], [9.853, 10.081, 22.185], [1.104, 8.667, 21.699], [0.944, 8.547, 19.677], [7.954, 0.171, 18.038], [9.856, 8.713, 23.662], [2.852, 8.715, 23.655], [8.102, 2.17, 23.277], [2.85, 3.467, 23.648], [9.869, 4.647, 19.996], [9.979, 6.078, 18.17], [9.851, 3.466, 23.653], [4.601, 0.697, 21.889], [0.743, 7.739, 14.978], [3.711, 8.266, 14.417], [6.341, 9.786, 20.086], [8.889, 2.952, 17.498], [4.69, 8.664, 19.563], [4.607, 3.253, 19.505], [4.603, 5.949, 21.884], [2.849, 4.64, 20.043], [6.349, 3.466, 23.643], [0.795, 10.068, 18.321], [2.85, 10.083, 22.182], [5.56, 0.498, 13.476], [2.856, 6.272, 23.701], [9.741, 7.317, 19.819], [8.104, 0.693, 21.893], [2.403, 9.853, 16.512], [6.453, 2.298, 19.09], [2.887, 9.891, 19.939], [2.851, 1.027, 23.704], [1.162, 4.852, 18.154], [1.099, 0.695, 21.894], [4.599, 3.423, 21.689], [6.351, 10.084, 22.181], [10.035, 0.177, 16.046], [6.353, 6.273, 23.7], [8.034, 5.225, 18.315], [8.107, 3.417, 21.691], [8.104, 5.946, 21.889], [2.734, 0.712, 18.312], [7.925, 4.156, 16.028], [4.6, 2.172, 23.273], [4.605, 7.419, 23.279], [9.852, 6.271, 23.705], [9.853, 4.832, 22.177], [9.813, 2.089, 19.669], [1.103, 7.418, 23.284], [9.633, 5.661, 16.261], [6.354, 8.715, 23.653], [2.835, 2.133, 19.829], [4.603, 8.671, 21.697], [6.349, 1.026, 23.702], [1.084, 3.281, 19.543], [6.1, 5.982, 17.949], [6.334, 4.652, 20.063], [9.794, 9.835, 20.147], [6.539, 5.578, 16.12], [5.374, 0.013, 15.521], [5.602, 2.165, 12.378], [2.93, 7.393, 19.844], [7.946, 6.33, 20.109], [0.425, 8.957, 16.561], [0.962, 5.169, 13.615], [7.572, 0.974, 13.689], [9.835, 1.156, 17.807], [1.239, 7.394, 17.88], [6.693, 2.521, 16.086], [8.776, 7.719, 13.778], [9.83, 6.051, 14.318], [4.69, 9.962, 17.974], [9.217, 0.306, 14.43], [1.987, 8.366, 13.51], [4.155, 9.009, 16.184], [4.377, 7.393, 17.555]]}, "structure_after_r2SCAN": {"cell_angstrom": [10.5, 10.5, 29.0], "elements": "O O O Si O O Si O O Si Si Si O O Si Si O Si O Si O Si Si Si O O Si O Si O O O Si Si O O Si O O Si O O Si O O O O O O O O O O Si O Si Si O O Si O O O O O O O O Si O O O O O O O Hf Hf Hf Hf Hf Hf O Hf O Hf O O O O Hf O Hf O O O Hf O O Hf O O O O O O Hf Hf O O O O Hf Hf O O O O O O O O O O Hf O O O O O Hf Hf Hf Hf O Hf O Hf O O O O O Hf Sn O O O O O O Li Sn O O Sn O O O Sn O Li Sn Sn O", "tags": "100100001000001110111101111100100010100001000010111100110001100001110101211222212111111212221122221122111111212121212111212221212211222212121221111111111111111111111", "positions_angstrom": [[1.667, 1.859, 11.594], [1.394, 6.51, 7.55], [8.62, 4.161, 5.293], [1.474, 5.618, 12.234], [8.257, 10.079, 8.832], [5.277, 7.773, 5.764], [3.845, 8.242, 6.332], [9.301, 0.424, 6.731], [5.232, 8.421, 10.2], [4.896, 7.31, 9.043], [1.675, 0.043, 8.918], [8.517, 4.153, 8.42], [9.757, 8.275, 7.464], [2.667, 0.768, 7.881], [8.721, 10.184, 10.396], [8.215, 1.799, 12.36], [7.795, 3.29, 11.928], [6.628, 7.547, 6.618], [4.244, 6.031, 9.788], [3.105, 1.173, 11.126], [3.987, 2.025, 10.047], [8.239, 7.633, 12.205], [4.367, 3.67, 6.335], [5.508, 8.1, 11.776], [10.273, 10.475, 10.846], [0.588, 4.97, 11.02], [9.82, 5.8, 10.47], [1.527, 7.272, 12.095], [2.022, 5.938, 6.167], [6.277, 7.185, 8.185], [8.429, 8.795, 11.13], [3.202, 4.806, 6.201], [3.911, 0.792, 6.87], [8.727, 9.536, 7.382], [6.347, 2.864, 9.803], [3.847, 7.892, 7.936], [0.493, 0.828, 12.042], [3.892, 2.138, 5.912], [4.679, 3.568, 7.925], [0.535, 7.675, 8.27], [0.061, 2.708, 6.461], [9.802, 1.697, 12.751], [7.195, 4.681, 5.963], [7.486, 8.92, 6.55], [1.434, 8.998, 8.514], [0.747, 5.16, 5.45], [0.94, 10.264, 13.193], [3.81, 9.864, 6.09], [10.371, 7.027, 9.59], [7.871, 0.865, 11.068], [6.763, 7.096, 11.958], [3.721, 0.523, 12.462], [7.202, 4.192, 7.501], [10.064, 4.243, 6.112], [9.228, 6.392, 11.858], [4.253, 5.668, 11.393], [5.148, 2.332, 8.853], [7.341, 6.294, 5.902], [0.371, 0.977, 8.717], [6.251, 3.313, 11.398], [2.467, 10.407, 10.307], [2.702, 7.331, 5.578], [9.688, 4.899, 7.564], [8.979, 2.593, 8.537], [5.714, 4.137, 5.485], [2.932, 4.959, 11.981], [5.534, 4.731, 11.574], [8.597, 4.961, 9.81], [9.943, 1.676, 7.586], [4.31, 7.086, 12.206], [5.21, 1.019, 7.866], [5.831, 9.384, 12.66], [9.526, 1.44, 23.668], [3.999, 2.378, 17.772], [8.979, 8.566, 17.531], [0.776, 3.833, 21.652], [2.529, 5.251, 22.133], [0.776, 2.588, 23.24], [7.782, 7.833, 23.243], [5.839, 1.547, 17.312], [6.028, 5.252, 22.132], [7.856, 3.804, 19.449], [6.248, 7.877, 19.114], [7.877, 9.41, 19.272], [8.423, 4.707, 14.265], [2.512, 6.398, 18.453], [4.18, 5.201, 18.089], [7.788, 9.082, 21.66], [0.905, 2.434, 17.834], [0.778, 6.361, 21.852], [9.529, 10.497, 22.146], [0.78, 9.082, 21.659], [0.618, 8.95, 19.644], [7.657, 0.558, 18.014], [9.532, 9.129, 23.622], [2.528, 9.131, 23.616], [7.778, 2.586, 23.238], [2.526, 3.883, 23.608], [9.539, 5.057, 19.957], [9.664, 6.468, 18.15], [9.527, 3.882, 23.613], [4.277, 1.112, 21.849], [0.566, 8.012, 15.0], [3.539, 8.515, 14.448], [6.02, 10.183, 20.044], [8.59, 3.325, 17.48], [4.376, 9.065, 19.531], [4.293, 3.657, 19.465], [4.279, 6.365, 21.844], [2.545, 5.038, 20.004], [6.025, 3.882, 23.604], [0.521, 10.465, 18.29], [2.526, 10.499, 22.142], [5.475, 0.63, 13.457], [2.532, 6.688, 23.661], [9.401, 7.724, 19.796], [7.78, 1.109, 21.853], [2.123, 10.197, 16.466], [6.144, 2.698, 19.06], [2.588, 10.296, 19.901], [2.527, 1.442, 23.664], [0.852, 5.256, 18.147], [0.775, 1.11, 21.855], [4.275, 3.839, 21.649], [6.027, 10.5, 22.141], [9.78, 0.534, 16.042], [6.029, 6.689, 23.66], [7.71, 5.594, 18.252], [7.783, 3.833, 21.651], [7.78, 6.362, 21.849], [2.43, 1.121, 18.285], [7.624, 4.498, 15.997], [4.276, 2.588, 23.234], [4.281, 7.835, 23.239], [9.528, 6.687, 23.665], [9.529, 5.248, 22.137], [9.5, 2.487, 19.651], [0.779, 7.834, 23.244], [9.346, 5.996, 16.257], [6.03, 9.131, 23.613], [2.519, 2.532, 19.793], [4.279, 9.087, 21.657], [6.025, 1.442, 23.662], [0.768, 3.683, 19.508], [5.797, 6.372, 17.873], [6.021, 5.065, 20.024], [9.478, 10.244, 20.094], [6.241, 5.936, 16.052], [5.169, 0.305, 15.51], [5.508, 2.285, 12.366], [2.625, 7.784, 19.82], [7.594, 6.705, 20.065], [0.169, 9.309, 16.524], [0.859, 5.366, 13.712], [7.499, 1.097, 13.636], [9.535, 1.526, 17.787], [0.931, 7.777, 17.87], [6.403, 2.857, 16.042], [8.664, 7.879, 13.743], [9.7, 6.25, 14.332], [4.376, 10.361, 17.94], [9.166, 0.634, 14.376], [1.832, 8.562, 13.518], [3.888, 9.371, 16.172], [4.079, 7.779, 17.542]]}, "run_times": ["melt and quench of 2 cells with the learned potential PET-MAD, 64 runs (165 atoms): 2,043 to 7,352 s each on 4 vCPUs (AMD EPYC, Intel Xeon).", "r²SCAN relaxation, 126 runs (165 atoms): 115 to 735 s each on 16 vCPUs (AMD EPYC, Intel Xeon).", "HSE06 single point, 3 runs (165 atoms): 440 to 572 s each on 16 vCPUs (AMD EPYC)."]}